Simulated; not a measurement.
{"step": "Si–O + HF → Si–F + H–O", "site": "one of the stack's own Si–O bonds", "place": "0.0 Å into the Si from interface 1, the upper (001) face of Si under Al₂O₃", "stack": "Al₂O₃ on Si(001)", "series": ["the reactions of one bond (at Si102–O107, one of the stack's own Si–O bonds) in a stack of Al₂O₃ on Si(001), by the reagent"], "model": "The clean cell has 255 atoms and is 10.9 × 10.9 Å in the plane. It repeats 17 Å of Si and 15 Å of amorphous Al₂O₃, with no vacuum. The cell is a periodic stack of 17 Å of Si(001), at its own r²SCAN lattice in the plane, and 15 Å of amorphous Al₂O₃, of about 3.2 g/cm³. The channel's two faces have 24 Si–O and 4 Si–H bonds, and 2 Si–Si between their own atoms. The film has just enough oxygen to close every shell. The learned potentials NEP89 and PET-MAD melted the film and cooled it over about 110 ps, with restraints that kept the faces' chosen bonds, the layers and a small dipole, and kept it from crystallising. It was chosen from several such quenches for a clean gap and a weak field in the channel, in r²SCAN. r²SCAN made and undid 12 defects in it, to let it settle, and relaxed its atoms and its period. A real interface has many local structures, and this is only one model. The disorder of so small a cell leaves a built-in field of about 0.7 V/nm in the film, in HSE06, which shifts its levels with depth.", "method": "Plane-wave PAW DFT in our DFT code, with waves that fade out about a cutoff of 510 eV and end at 561, the one k-point (¼, ¼, ¼) and 0.01 eV of Gaussian smearing. A model of springs sketched routes for this step, with its possible partners and the sides from which they meet. A learned potential followed those, and proposed 2 routes. The meta-GGA r²SCAN took a single point at each one's top, and relaxed the ends of each, with all atoms free in a fixed lattice. It ran a climbing-image nudged elastic band of five inner images on 1 of them. The screened hybrid HSE06 then relaxed that route's ends and band again. The values in the double range-separated hybrid HISS are single points on HSE06's structures. The values in r²SCAN+rVV10 and the GGA RPBE are single points on r²SCAN's structures. The periodic images of each stage's fitted dipole are removed by this study's own model of layered dielectrics. Every functional's start, top and end were solved with a search for lower electronic states. This is one step at one site of one model, and another mechanism can be lower. The energies have no vibrations, tunnelling or temperature.", "known_errors": "Against 10 measured activation energies of H₂'s reaction with dangling bonds and of the H's loss, with zero-point terms, HSE06 was 0.35 eV off on average (16% of their size). That missed our marks, but beat predicting no change between like cases. The others' mean misses were: HISS 0.36 eV (17%), r²SCAN 0.39 eV (18%). At the Si and Ge of a channel, its barriers counted from H₂ in the gas were on average 0.33 eV too low (21%), and its energies to free an H atom 0.48 eV too high (18%). Some of the measured barriers count from H₂ dissolved in the oxide, which could move that first error by 0.1 eV (6%) either way. Those are all in Si, SiGe, SiC or SiO₂, and no other material's, passivant's or step's energy was checked. In 162 cases drawn at random, a wider search from another seed found a top over 0.1 eV lower in r²SCAN for 11, by up to 1.05 eV (65% of its barrier). In 124 cases, VASP's r²SCAN barrier on the same structures differed by 0.01 eV on average (0.9%).", "conventions": "The reaction energy is the end's less the start's. Each is this route's own local minimum, with the reactants or the products side by side, and their lowest form can lie well under it. Atoms keep their numbers in the clean stack, but for added ones and the site's own H, which follow those, and z runs across the layers. Each near atom is given in one periodic image, so a bond may cross the cell's edge. An IAO charge is an atom's charge in our DFT code's intrinsic atomic orbitals.", "bonds_in_HSE06": {"broken": ["Si102–O107", "F256–H257"], "formed": ["Si102–F256", "O107–H257"]}, "barrier_eV": {"HSE06": 2.37, "HISS": 2.53, "r²SCAN": 2.32, "r²SCAN+rVV10": 2.32, "RPBE": 2.17}, "reverse_barrier_eV": {"HSE06": 1.0, "HISS": 1.09, "r²SCAN": 0.97, "r²SCAN+rVV10": 0.97, "RPBE": 0.83}, "reaction_energy_eV": {"HSE06": 1.37, "HISS": 1.44, "r²SCAN": 1.35, "r²SCAN+rVV10": 1.35, "RPBE": 1.35}, "eV over the neutral site alone and HF in the gas": {"start": {"HSE06": -0.36, "HISS": -0.45, "r²SCAN": -0.58, "r²SCAN+rVV10": -0.75, "RPBE": 0.08}, "top": {"HSE06": 2.01, "HISS": 2.08, "r²SCAN": 1.74, "r²SCAN+rVV10": 1.56, "RPBE": 2.26}, "end": {"HSE06": 1.01, "HISS": 0.99, "r²SCAN": 0.77, "r²SCAN+rVV10": 0.59, "RPBE": 1.43}}, "agreement_of_the_functionals": {"spread_of_the_barrier": "0.36 eV, or 15% of HSE06's barrier", "all_give_the_reaction_energy_one_sign": true}, "paths": {"HSE06": {"distance_along_it_angstrom": [0.0, 1.08, 2.27, 3.44, 4.68, 5.99, 7.36], "uncorrected_energy_eV": [0.0, 0.4, 1.28, 2.36, 2.04, 1.64, 1.37], "lengths_angstrom": {"Si102–O107": [1.73, 1.74, 1.91, 2.63, 3.08, 2.99, 2.78], "Si102–F256": [3.17, 3.13, 2.81, 2.13, 1.71, 1.65, 1.67], "O107–H257": [3.32, 2.55, 1.57, 1.19, 0.99, 0.97, 0.98], "F256–H257": [0.99, 0.93, 0.95, 1.1, 1.35, 2.28, 3.25]}}, "r²SCAN": {"distance_along_it_angstrom": [0.0, 1.01, 2.26, 3.53, 4.96, 6.23, 7.41], "uncorrected_energy_eV": [0.0, 0.32, 1.18, 2.31, 2.01, 1.55, 1.35], "lengths_angstrom": {"Si102–O107": [1.73, 1.74, 1.89, 2.66, 3.12, 2.96, 2.77], "Si102–F256": [3.16, 3.14, 2.87, 2.14, 1.7, 1.65, 1.67], "O107–H257": [3.31, 2.67, 1.58, 1.19, 0.99, 0.97, 0.98], "F256–H257": [1.0, 0.94, 0.95, 1.11, 1.39, 2.43, 3.25]}}}, "hydrogen's_vibrations_in_r²SCAN": {"moving_atoms_with_all_others_held": ["H257"], "harmonic_modes_per_cm": {"start": [942, 1122, 2481], "top": [1052, 1232, 1588], "end": [644, 1077, 3358]}, "note": "The top's unstable mode needs atoms that are held here, so it isn't among these, and the top's zero-point term keeps a mode too many.", "zero_point_energy_to_add_eV": {"barrier": {"H": -0.042, "D": -0.03}, "reverse_barrier": {"H": -0.075, "D": -0.053}, "reaction_energy": {"H": 0.033, "D": 0.023}}}, "rates": {"about": "Estimates as (kT/h) exp(−barrier/kT), with any zero-point term above, and with no entropy or tunnelling. They are for atoms that already lie as at that end, so the supply of a reactant isn't in them. A barrier under 0.15 eV has none, nor has a path with no top between its ends, or an end that is held or that lies over a dip. The isotope ratio is from the harmonic partition functions of the modes above. An error of 0.1 eV is a factor of 18 at 125 °C, and of 6 at 400 °C.", "forward at 125 °C": {"log10_per_second": {"HSE06": -16.5, "HISS": -18.6, "r²SCAN": -15.9, "r²SCAN+rVV10": -15.9, "RPBE": -14.0}, "spread_in_decades": 4.6, "rate_over_that_with_D_for_every_moving_H": 1.4}, "forward at 400 °C": {"log10_per_second": {"HSE06": -4.3, "HISS": -5.5, "r²SCAN": -3.9, "r²SCAN+rVV10": -3.9, "RPBE": -2.8}, "spread_in_decades": 2.7, "rate_over_that_with_D_for_every_moving_H": 1.2}, "reverse at 125 °C": {"log10_per_second": {"HSE06": 1.2, "HISS": 0.1, "r²SCAN": 1.6, "r²SCAN+rVV10": 1.6, "RPBE": 3.4}, "spread_in_decades": 3.3, "rate_over_that_with_D_for_every_moving_H": 2.0}, "reverse at 400 °C": {"log10_per_second": {"HSE06": 6.2, "HISS": 5.5, "r²SCAN": 6.4, "r²SCAN+rVV10": 6.4, "RPBE": 7.5}, "spread_in_decades": 2.0, "rate_over_that_with_D_for_every_moving_H": 1.5}}, "electrons_in_HSE06": {"gap of Si, eV": 1.13, "start": {"iao_charges": {"F256": -0.53, "H257": 0.44, "Si102": 1.06, "O107": -0.84}}, "top": {"iao_charges": {"F256": -0.51, "H257": 0.4, "Si102": 0.99, "O107": -0.84}}, "end": {"iao_charges": {"F256": -0.54, "H257": 0.4, "Si102": 1.1, "O107": -0.75}}}, "ends_in_HSE06": {"start": [{"atom": "F256", "bonds_angstrom": {"H257": 0.986}}, {"atom": "H257", "bonds_angstrom": {"F256": 0.986}}, {"atom": "Si102", "bonds_angstrom": {"O113": 1.597, "O107": 1.729, "Si93": 2.397, "Si94": 2.415}, "bond_angles_degrees": [100.2, 100.3, 100.9, 113.3, 116.1, 125.4]}, {"atom": "O107", "bonds_angstrom": {"Si101": 1.716, "Si102": 1.729, "Al202": 1.957}, "bond_angles_degrees": [96.4, 116.8, 142.7]}], "end": [{"atom": "F256", "bonds_angstrom": {"Si102": 1.669}}, {"atom": "H257", "bonds_angstrom": {"O107": 0.979}}, {"atom": "Si102", "bonds_angstrom": {"O113": 1.591, "F256": 1.669, "Si93": 2.342, "Si94": 2.473}, "bond_angles_degrees": [84.3, 99.9, 101.3, 117.9, 118.2, 131.6]}, {"atom": "O107", "bonds_angstrom": {"H257": 0.979, "Si101": 1.77, "Al202": 1.858}, "bond_angles_degrees": [103.1, 106.8, 116.1]}]}, "near_atoms_in_HSE06_angstrom": {"start": {"H257": [-1.16, 1.77, 0.93], "F256": [-1.32, 1.16, 0.17], "O107": [0.74, -0.7, -0.21], "Si101": [-0.67, -1.58, -0.63], "Si102": [1.7, 0.67, -0.67], "Al202": [0.74, -1.18, 1.68], "O113": [2.1, 1.25, 0.76], "O183": [0.33, 0.26, 2.57], "O112": [-1.06, -1.68, 1.01], "Si90": [-2.18, -0.55, -2.16], "Al161": [1.48, 1.65, 2.44], "Si93": [0.56, 2.17, -2.14], "O233": [-1.04, 2.66, 2.07], "O245": [2.5, -1.47, 1.91], "H114": [-1.38, 3.56, 0.07], "Si85": [-0.82, 0.84, -3.53], "Si94": [3.23, -0.38, -2.22], "O234": [0.64, -2.81, 2.58], "Si95": [0.5, -3.21, -2.03], "Si103": [-0.56, 3.94, -1.09], "O109": [-4.19, 0.34, 0.5], "Si98": [-4.12, 0.27, -1.16], "Si86": [1.88, -1.88, -3.47], "Al219": [-2.49, 2.38, 2.94], "Al170": [-0.06, 4.04, 2.37], "Al249": [2.37, -3.34, 2.2], "O115": [2.28, -4.15, 0.64], "O238": [-3.9, 2.61, 1.97], "H108": [4.77, -1.71, 0.09], "Si104": [1.74, -4.78, -0.74]}, "top, those over 0.1 Å from the start": {"H257": [0.0, 0.0, 0.0], "F256": [-0.3, 1.03, -0.26], "O107": [0.51, -1.07, 0.01], "Si101": [-0.88, -1.91, -0.51], "Si102": [1.76, 1.1, -0.79], "Al202": [0.84, -1.24, 1.79], "O112": [-1.55, -1.9, 0.98], "Al161": [1.35, 1.7, 2.45], "Si93": [0.58, 2.37, -2.36], "O233": [-0.89, 2.63, 2.14], "O245": [2.55, -1.51, 1.98], "H114": [-1.33, 3.31, 0.01], "Si95": [0.43, -3.32, -2.01], "Al219": [-2.4, 2.35, 2.87], "O238": [-3.81, 2.59, 1.91]}, "end, those over 0.1 Å from the start": {"H257": [1.56, -2.38, -0.05], "F256": [0.04, 0.45, -0.49], "O107": [0.96, -1.61, 0.03], "Si101": [-0.7, -1.85, -0.54], "Si102": [1.6, 0.99, -0.73], "Al202": [0.74, -1.29, 1.85], "O112": [-1.19, -1.67, 1.06], "Si93": [0.63, 2.37, -2.35], "O245": [2.49, -1.52, 2.09], "H114": [-1.28, 3.24, -0.02], "Si94": [3.09, -0.36, -2.17], "O234": [0.61, -2.9, 2.66], "Si95": [0.41, -3.36, -2.12], "Al249": [2.37, -3.41, 2.28], "O115": [2.21, -4.03, 0.59]}}, "run_times": ["r²SCAN relaxation in our DFT code (255 atoms): 63 s on 16 vCPUs (AMD EPYC).", "r²SCAN single point with a search for lower states in our DFT code, 4 runs (255 to 257 atoms): 118 to 161 s each on 16 vCPUs (AMD EPYC, Intel Xeon).", "sketches of the reaction's routes from a model of springs: 4 s on 2 vCPUs (AMD EPYC).", "searches for saddles and their ends with a learned potential, and not DFT (257 atoms): 31 s on one shared H100.", "r²SCAN single point in our DFT code, 2 runs (257 atoms): 41 to 43 s each on 16 vCPUs (AMD EPYC).", "r²SCAN relaxation of a reaction's end in our DFT code, 4 runs (257 atoms): 138 to 266 s each on 16 vCPUs (Intel Xeon).", "r²SCAN elastic band in our DFT code (257 atoms): 1,233 s on 16 vCPUs (AMD EPYC).", "HSE06 relaxation in our DFT code (255 atoms): 289 s on 16 vCPUs (AMD EPYC).", "HSE06 single point with a search for lower states in our DFT code, 4 runs (255 to 257 atoms): 433 to 1,429 s each on 32 vCPUs (AMD EPYC, Intel Xeon).", "HSE06 relaxation of a reaction's end in our DFT code, 2 runs (257 atoms): 329 to 407 s each on 16 vCPUs (AMD EPYC, AMD EPYC 9755).", "HSE06 elastic band in our DFT code (257 atoms): 2,665 s on 32 vCPUs (Intel Xeon).", "HISS single point with a search for lower states in our DFT code, 4 runs (255 to 257 atoms): 512 to 1,443 s each on 32 vCPUs (AMD EPYC, Intel Xeon).", "RPBE single point with a search for lower states in our DFT code, 4 runs (255 to 257 atoms): 79 to 220 s each on 16 vCPUs (AMD EPYC, Intel Xeon).", "r²SCAN+rVV10 single point with a search for lower states in our DFT code, 4 runs (255 to 257 atoms): 96 to 244 s each on 16 vCPUs (AMD EPYC, Intel Xeon).", "r²SCAN displacements of hydrogen in our DFT code, 3 runs (257 atoms): 124 to 182 s each on 16 vCPUs (AMD EPYC)."]}